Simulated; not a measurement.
{"formula": "Rh(SO4)F", "space_group": "P-1", "property": "electronic permittivity and Born charges", "method": {"name": "HSE06 perturbation theory, with the ions held, on the structure from r²SCAN", "program": "dft", "known_error": "In our tests of HSE06 on 19 crystals without moments, the electronic permittivity was typically 2% from the measured one, and at worst 35% too low."}, "notes": ["The indices and the reflectance, at normal incidence, hold well below the gap and above the vibrations, and the polarisability is by Clausius and Mossotti's relation. A single permittivity is a mean over directions, and the single index and the reflectance follow from the mean electronic permittivity. The principal indices are listed lowest first, and the birefringence is their spread.", "Tensors have x along a and y in the plane of a and b, and a Born tensor is that of the atom at its site's listed position, with a row for each direction of the field. An element's sites are numbered in the structure's order.", "The structure's stability wasn't tested in HSE06.", "The remaining notes are on the crystal's structure and ground state.", "In our tests on compounds of Rh, Ir, Pd, Pt or Au with oxygen or a halogen, the gap in r²SCAN was typically 30 to 50% narrower than HSE06's, which may itself be too wide."], "structure": {"cell": {"a": 5.039, "b": 5.185, "c": 7.211, "alpha": 68.28, "beta": 69.28, "gamma": 84.33}, "sites": [["Rh", "1a", 0, 0, 0], ["Rh", "1f", 0.5, 0, 0.5], ["S", "2i", 0.0646, 0.3628, 0.2646], ["O", "2i", 0.164, 0.6575, 0.1651], ["O", "2i", 0.1729, 0.2364, 0.4436], ["O", "2i", 0.1791, 0.2238, 0.1077], ["O", "2i", 0.2506, 0.6486, 0.65], ["F", "2i", 0.3774, 0.0716, 0.7692]], "relaxed_in": "r²SCAN", "starting_structure": "a calculated one from the Open Quantum Materials Database"}, "values": {"electronic_permittivity": 3.72, "refractive_index": 1.93, "principal_refractive_indices": [1.889, 1.905, 1.989], "birefringence": 0.1, "reflectance_below_the_gap": 0.1, "electronic_polarisability_Å3_per_formula_unit": 9.28, "electronic_permittivity_tensor": [[3.59, -0.05, 0.02], [-0.05, 3.78, -0.17], [0.02, -0.17, 3.78]], "born_charges_e": [{"site": "Rh1", "mean": 3.28, "tensor": [[2.37, 0.13, -0.24], [-0.33, 3.96, -0.09], [-0.32, -0.1, 3.5]]}, {"site": "Rh2", "mean": 3.17, "tensor": [[3.55, -0.29, -0.38], [-0.05, 2.48, 0.07], [0.2, -0.06, 3.47]]}, {"site": "S", "mean": 4.67, "tensor": [[4.32, -0.34, 1.57], [0.82, 4.95, -0.37], [-0.87, -0.02, 4.72]]}, {"site": "O1", "mean": -1.8, "tensor": [[-0.92, 0.33, -0.24], [-0.23, -3.03, 1.2], [0.16, 1.22, -1.44]]}, {"site": "O2", "mean": -1.79, "tensor": [[-2.41, 0.7, -1.72], [0.51, -1.16, 0.54], [-0.88, 0.38, -1.8]]}, {"site": "O3", "mean": -1.65, "tensor": [[-0.96, -0.55, -0.55], [-0.43, -2.31, -1.16], [-0.1, -1.08, -1.69]]}, {"site": "O4", "mean": -1.61, "tensor": [[-2.38, -0.28, 0.63], [-0.71, -1.1, 0.42], [1.11, 0.23, -1.35]]}, {"site": "F", "mean": -1.03, "tensor": [[-0.61, 0.22, 0.62], [0.23, -0.56, -0.63], [0.64, -0.66, -1.93]]}]}, "ground_state": {"method": "r²SCAN", "program": "dft", "energy_above_hull_meV_per_atom": 0, "magnetic_order": "none"}, "run_times": {"this_property": ["HSE06 single point (14 atoms, 36 k-points): 14 s on 16 vCPUs (AMD EPYC).", "HSE06 DFPT permittivity and Born charges with their ground state (14 atoms, 36 k-points, further k-points of its own for the field's response): 74 s on 16 vCPUs (AMD EPYC).", "Together these used 23 vCPU-minutes."]}}